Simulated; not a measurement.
{"formula": "SmTaO4", "space_group": "P2/c", "property": "refractive index and optical absorption", "method": {"name": "r²SCAN by independent particles, moved to HSE06's gap, without excitons, local fields, phonons or spin–orbit coupling", "program": "our DFT code"}, "notes": ["The 4f electrons of Sm are held in the core, so every transition from or to them is missing, and the real crystal can absorb light below these onsets.", "The onsets share the error of HSE06's gap. In our tests on 35 oxides of early transition metals to which it gave over 4 eV, HSE06's gap was always wider than the measured one, mostly an edge of absorption, by 1.0 eV on average.", "Coordinates of k are in the reciprocal axes of the conventional cell.", "The remaining notes are on the crystal's structure and ground state.", "Sm is calculated as trivalent, with its 4f electrons held in the core, so their moment and levels are left out. Its PAW file is pslibrary's, regenerated with an added f projector that was set by agreement with VASP.", "The gap in r²SCAN is usually too narrow, but the 4f levels that are left out, above all Pr's and Tb's, can really lie inside a wide gap, and make the real one narrower still.", "The ground state's values with spin–orbit coupling are our DFT code's without it, plus the changes that VASP finds in r²SCAN, since our DFT code can't add it with our PAW files that hold 4f electrons in the core."], "structure": {"cell": {"a": 5.195, "b": 5.54, "c": 5.388, "beta": 96.7}, "sites": [["Sm", "2e", 0, 0.2355, 0.25], ["Ta", "2f", 0.5, 0.6905, 0.25], ["O", "4g", 0.255, 0.089, 0.6063], ["O", "4g", 0.2721, 0.4383, 0.99]], "relaxed_in": "r²SCAN", "starting_structure": "a calculated one from the Materials Project"}, "values": {"refractive_index_at_long_wavelengths": 2.04, "electronic_permittivity": 4.15, "refractive_index_at_589_nm": 2.07, "refractive_index_at_589_nm_by_polarisation": {"at 15° from c": 2.02, "along b": 2.05, "at 22° from a": 2.15}, "birefringence_at_long_wavelengths": 0.119, "birefringence_at_589_nm": 0.129, "abbe_number": 43, "onset_of_direct_absorption_at_1_per_μm_eV": 6.05, "onset_above_band_gap_eV": 0.42, "onset_of_direct_absorption_at_10_per_μm_eV": 6.29, "direct_absorption_at_589_nm_per_μm": 0, "efficiency_of_an_ideal_solar_cell_0.5_μm_thick_by_direct_absorption_percent": 0.0}, "ground_state": {"method": "r²SCAN", "program": "our DFT code", "energy_above_hull_meV_per_atom": 0, "magnetic_order_without_4f_moments": "none"}, "notes_on_the_results": {"notes": ["Every transition is moved up by 1.13 eV, which makes the least direct gap 6.04 eV, as in HSE06. The band gap in HSE06 is 5.63 eV, and without phonons nothing is absorbed between the two.", "The transition across r²SCAN's least direct gap, at a point near k = (0.29, 0.5, 0.44), is weak: its Kane energy 2|p|²/m is 0.01 eV, as a mean over polarisations. The first transition at that point whose mean Kane energy is 1 eV or more lies 0.79 eV higher.", "Some polarisation reaches 1 per μm at 6.04 eV, and at 6.22 eV all of them do, a spread of 0.18 eV. The first polarisation lies along b and the last at 20° from c, 90° apart.", "Up to 13 eV, the mean ε₂, smoothed, has peaks of 5.4 at 7.1 eV and 5.9 at 10.8 eV."], "on_the_method": {"known_error": "We have no test with 4f electrons held in the core, and in our tests on 54 other crystals with direct gaps over 1.2 eV, it missed the refractive index measured below the gap by 3% on average."}}, "run_times": {"this_property": ["Our DFT code, HSE06 single point with band energies (12 atoms, 36 k-points, bands at 11 k-points): 76 s on 16 vCPUs (AMD EPYC).", "Our DFT code, r²SCAN single point with independent-particle optics, 2 runs (12 atoms, 120 k-points): 16 s (1 k-point for the optics, 43 empty bands) and 2.8 min (55 empty bands) on 4 vCPUs (AMD EPYC).", "Together these used 32 vCPU-minutes."]}}